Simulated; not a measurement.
{"formula": "LiFe3Cl8", "space_group": "C2/m", "property": "Bader charges", "method": {"name": "r²SCAN+U+rVV10 (U = 2.5 eV on Fe), with Bader's analysis of the density", "program": "our DFT code", "known_error": "In our tests on over 100 crystals, our DFT code's and VASP's mean charges of an element differed by 0.01 e in the median, and by about 0.3 e at most, in perchlorates, where our DFT code's match a calculation with all the electrons."}, "notes": ["Sites are numbered by element in the order of the structure's list, and are given only where an element's atoms differ by 0.05 e or more.", "A Bader charge is not an oxidation state: in a salt it's usually smaller, and in an alloy it also counts how the atoms share the space.", "Our own script averages the atoms' charges, and gives any maximum of the density on a bond between two like atoms of a non-metal or metalloid to those atoms.", "The remaining notes are on the crystal's structure and ground state.", "In our tests on five chlorides and bromides, the gap in r²SCAN with a U was up to 1.5 eV too narrow.", "r²SCAN+U+rVV10 can choose the wrong magnetic order, or give one to a crystal that really has none."], "structure": {"cell": {"a": 12.4, "b": 7.126, "c": 7.084, "beta": 125.23}, "sites": [["Li", "2a", 0, 0, 0], ["Fe", "2b", 0, 0.5, 0], ["Fe", "4e", 0.25, 0.25, 0], ["Cl", "4i", 0.2472, 0, 0.2287], ["Cl", "4i", 0.2594, 0, 0.756], ["Cl", "8j", 0.0038, 0.2618, 0.7658]], "relaxed_in": "r²SCAN+U+rVV10 (U = 2.5 eV on Fe)", "starting_structure": "a guess, made by putting other elements into another crystal's structure, and relaxing or resizing it with learned potentials"}, "values": {"mean_charges_e": {"Li": 0.91, "Fe": 1.47, "Cl": -0.67}, "charges_of_unlike_sites_e": {"Fe1": 1.68, "Fe2": 1.37, "Cl1": -0.71, "Cl2": -0.64, "Cl3": -0.66}, "mean_basin_volumes_Å3": {"Li": 3.5, "Fe": 10.2, "Cl": 27.6}}, "ground_state": {"method": "r²SCAN+U+rVV10", "program": "our DFT code", "energy_above_hull_meV_per_atom": 0, "magnetic_order": "antiferromagnetic"}, "run_times": {"this_property": ["Our DFT code, r²SCAN+U+rVV10 single point with Bader charges (24 atoms, 81 k-points, spin-polarised): 88 s on 16 vCPUs (Intel Xeon)."]}}